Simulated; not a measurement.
{"formula": "Ag2CdSiTe3Se", "space_group": "Cm", "property": "infrared spectrum", "method": {"name": "r²SCAN+rVV10, from the harmonic vibrations at Γ and the Born charges, with the response to a field in r²SCAN", "program": "dft", "known_error": "In our tests of r²SCAN on 200 measured infrared and Raman lines of 41 crystals, half of the frequencies were within 1.6% and nine in ten within 7%, soft ones worst, but no intensity was compared with a measurement."}, "notes": ["By symmetry, the optical modes are 12A′ + 9A″, seen in both Raman and infrared spectra.", "Only a few kinds of bond are examined in naming a mode's motion, so it may also stretch others.", "The lines are at their harmonic, transverse frequencies. Stability away from Γ wasn't calculated. Intensities are areas, averaged over directions and for a mole of the formula as it's written. A relative one has the largest as 100. Brackets give the direction of the field that is absorbed. Only the main shares of the kinetic energy are given.", "The values leave out spin–orbit coupling.", "The remaining notes are on the crystal's structure and ground state.", "r²SCAN+rVV10 puts Cu's and Ag's filled d levels too high, so such a compound's gap is typically 0.6 to 1.1 eV too narrow, and can close.", "With spin–orbit coupling a gap in r²SCAN+rVV10 is usually too narrow, so it needn't be nearer the real one than the gap without."], "caution": "Some of these results are doubtful; see the notes after them.", "structure": {"cell": {"a": 8.649, "b": 8.768, "c": 7.509, "beta": 124.24}, "sites": [["Ag", "4b", 0, 0.2339, 0], ["Cd", "2a", 0.508, 0, 0.4807], ["Si", "2a", 0.0165, 0, 0.4788], ["Te", "2a", 0.6615, 0, 0.2288], ["Te", "4b", 0.1205, 0.2275, 0.7269], ["Se", "2a", 0.1258, 0, 0.262]], "relaxed_in": "r²SCAN+rVV10", "starting_structure": "a calculated one from the Open Quantum Materials Database"}, "values": {"infrared_active_lines": 21, "strongest_line_cm-1": 380, "its_intensity_km_per_mol": 323, "total_intensity_km_per_mol": 1299, "highest_polar_longitudinal_frequency_cm-1": 390, "lines": [{"frequency_cm-1": 25, "symmetry": "A″ (∥ b)", "relative_intensity": 0, "raman_active": true, "kinetic_energy": "Te 37%, Ag 36%, Cd 24%"}, {"frequency_cm-1": 26, "symmetry": "A′ (⊥ b)", "relative_intensity": 0, "raman_active": true, "kinetic_energy": "Cd 33%, Te 29%, Ag 28%"}, {"frequency_cm-1": 36, "symmetry": "A″ (∥ b)", "relative_intensity": 0, "raman_active": true, "kinetic_energy": "Ag 68%, Te 23%"}, {"frequency_cm-1": 59, "symmetry": "A″ (∥ b)", "relative_intensity": 0, "raman_active": true, "kinetic_energy": "Ag 63%, Te 33%"}, {"frequency_cm-1": 59, "symmetry": "A′ (⊥ b)", "relative_intensity": 2, "raman_active": true, "kinetic_energy": "Ag 60%, Te 22%"}, {"frequency_cm-1": 61, "symmetry": "A′ (⊥ b)", "relative_intensity": 1, "raman_active": true, "kinetic_energy": "Cd 50%, Te 24%"}, {"frequency_cm-1": 111, "symmetry": "A′ (⊥ b)", "relative_intensity": 12, "raman_active": true, "kinetic_energy": "Ag 60%, Te 33%"}, {"frequency_cm-1": 116, "symmetry": "A′ (⊥ b)", "relative_intensity": 35, "raman_active": true, "kinetic_energy": "Ag 32%, Cd 31%, Te 29%"}, {"frequency_cm-1": 116, "symmetry": "A″ (∥ b)", "relative_intensity": 20, "raman_active": true, "kinetic_energy": "Ag 37%, Te 35%, Cd 25%"}, {"frequency_cm-1": 128, "symmetry": "A″ (∥ b)", "relative_intensity": 0, "raman_active": true, "kinetic_energy": "Te 80%, Se 15%"}, {"frequency_cm-1": 130, "symmetry": "A′ (⊥ b)", "relative_intensity": 0, "raman_active": true, "kinetic_energy": "Te 81%"}, {"frequency_cm-1": 140, "symmetry": "A′ (⊥ b)", "relative_intensity": 3, "raman_active": true, "kinetic_energy": "Te 56%, Ag 27%"}, {"frequency_cm-1": 143, "symmetry": "A″ (∥ b)", "relative_intensity": 21, "raman_active": true, "kinetic_energy": "Te 58%, Cd 33%"}, {"frequency_cm-1": 147, "symmetry": "A″ (∥ b)", "relative_intensity": 3, "raman_active": true, "kinetic_energy": "Te 58%, Ag 30%"}, {"frequency_cm-1": 148, "symmetry": "A′ (⊥ b)", "relative_intensity": 7, "raman_active": true, "kinetic_energy": "Te 64%, Cd 24%"}, {"frequency_cm-1": 163, "symmetry": "A′ (⊥ b)", "relative_intensity": 15, "raman_active": true, "kinetic_energy": "Se 69%"}, {"frequency_cm-1": 169, "symmetry": "A′ (⊥ b)", "relative_intensity": 0, "raman_active": true, "kinetic_energy": "Se 49%, Te 45%"}, {"frequency_cm-1": 172, "symmetry": "A″ (∥ b)", "relative_intensity": 4, "raman_active": true, "kinetic_energy": "Se 53%, Ag 27%, Te 19%"}, {"frequency_cm-1": 332, "symmetry": "A″ (∥ b)", "relative_intensity": 85, "raman_active": true, "kinetic_energy": "Si 89%"}, {"frequency_cm-1": 334, "symmetry": "A′ (⊥ b)", "relative_intensity": 91, "raman_active": true, "kinetic_energy": "Si 88%"}, {"frequency_cm-1": 380, "symmetry": "A′ (⊥ b)", "relative_intensity": 100, "raman_active": true, "kinetic_energy": "Si 85%", "motion": "stretches Si–Se"}]}, "ground_state": {"method": "r²SCAN+rVV10", "program": "dft", "energy_above_hull_meV_per_atom": 41, "magnetic_order": "none"}, "notes_on_the_results": {"notes": ["The second strongest line, at 334 cm⁻¹, is 91% as strong as the strongest, so a small error could make them change places.", "The Born charges, as means over directions and each element's atoms, are 1.13 for Ag, 2.41 for Cd, 2.49 for Si, −1.64 for Te and −2.22 for Se. A line's dipole needn't follow from the mean Born charges, since their principal values run from 1.63 to 2.81 for Cd, from −2.57 to −0.92 for Te and from −3.37 to −1.50 for Se."]}, "run_times": {"this_property": ["r²SCAN+rVV10 finite-difference Γ-point phonons with their ground state (8 atoms, 180 k-points): 3.7 min on 16 vCPUs (AMD EPYC).", "r²SCAN DFPT permittivity and Born charges with their ground state (8 atoms, 180 k-points, further k-points of its own for the field's response): 2.1 min on 16 vCPUs (AMD EPYC).", "Together these used 94 vCPU-minutes."]}}